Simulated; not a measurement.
{"formula": "LiAsF6·H2O", "space_group": "Imma", "property": "electronic permittivity and Born charges", "method": {"name": "HSE06 perturbation theory, with the ions held, on the structure from r²SCAN", "program": "dft", "known_error": "In our tests of HSE06 on 19 crystals without moments, the electronic permittivity was typically 2% from the measured one, and at worst 35% too low, but no tested crystal was molecular or hydrogen-bonded."}, "notes": ["The indices and the reflectance, at normal incidence, hold well below the gap and above the vibrations, and the polarisability is by Clausius and Mossotti's relation. A single permittivity is a mean over directions, and the single index and the reflectance follow from the mean electronic permittivity. The principal indices are listed lowest first, and the birefringence is their spread.", "Tensors have x along a and y in the plane of a and b, and a Born tensor is that of the atom at its site's listed position, with a row for each direction of the field. An element's sites are numbered in the structure's order.", "The structure's stability wasn't tested in HSE06.", "The remaining notes are on the crystal's structure and ground state.", "The gap of a halide in r²SCAN is typically 25 to 35% too narrow, by our tests."], "values": {"electronic_permittivity": 1.92, "refractive_index": 1.39, "principal_refractive_indices": [1.381, 1.387, 1.393], "birefringence": 0.013, "reflectance_below_the_gap": 0.026, "electronic_polarisability_Å3_per_formula_unit": 6.69, "electronic_permittivity_tensor": [[1.91, 0, 0], [0, 1.94, 0], [0, 0, 1.92]], "born_charges_e": [{"site": "Li", "mean": 1.15, "tensor": [[1.13, 0, 0.16], [0, 1.24, 0], [-0.02, 0, 1.08]]}, {"site": "H", "mean": 0.49, "tensor": [[0.45, 0, 0], [0, 0.57, -0.1], [0, -0.14, 0.44]]}, {"site": "As", "mean": 3.93, "tensor": [[3.91, 0, 0], [0, 3.89, 0.03], [0, 0.23, 4.0]]}, {"site": "O", "mean": -0.86, "tensor": [[-0.98, 0, 0], [0, -0.92, 0], [0, 0, -0.69]]}, {"site": "F1", "mean": -0.85, "tensor": [[-0.59, 0, 0], [0, -0.7, 0.19], [0, 0.17, -1.26]]}, {"site": "F2", "mean": -0.87, "tensor": [[-0.95, -0.36, -0.11], [-0.35, -0.99, -0.14], [-0.09, -0.15, -0.69]]}]}, "structure": {"cell": {"a": 7.406, "b": 10.491, "c": 6.13}, "sites": [["Li", "4c", 0.25, 0.25, 0.25], ["H", "8h", 0, 0.1766, 0.5142], ["As", "4a", 0, 0, 0], ["O", "4e", 0, 0.25, 0.418], ["F", "8h", 0, 0.0293, 0.7221], ["F", "16j", 0.1663, 0.1157, 0.035]], "relaxed_in": "r²SCAN", "starting_structure": "a measured one from the Crystallography Open Database"}, "ground_state": {"method": "r²SCAN", "program": "dft", "energy_above_hull_meV_per_atom": 0, "magnetic_order": "none"}, "run_times": {"this_property": ["HSE06 single point (22 atoms, 16 k-points): 5 s on 16 vCPUs (AMD EPYC).", "HSE06 DFPT permittivity and Born charges with their ground state (22 atoms, 16 k-points, further k-points of its own for the field's response): 26 s on 16 vCPUs (AMD EPYC).", "Together these used 8.3 vCPU-minutes."]}}